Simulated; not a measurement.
{"formula": "Na4VO4(OH)", "space_group": "Pnma", "property": "elastic stiffness", "method": {"name": "r²SCAN, from the stresses under strains of about 1% with the atoms relaxed, at 0 K", "program": "dft", "known_error": "In our tests of r²SCAN on semiconductors and insulators without moments, the bulk modulus was typically 6% from the measured one (167 crystals), and the shear modulus 4%, mostly too high (57)."}, "notes": ["The constants are the independent ones, in Voigt's notation, with x along a and y in the plane of a and b.", "The first three moduli are a polycrystal's, as Hill's means of Reuss's and Voigt's bounds, and they give the sound speeds and the Debye temperature. The hydrostatic bulk modulus is a single crystal's, in the limit of zero pressure. The minimum conductivity is Cahill's estimate of what vibrations alone would carry in the same solid fully disordered, at high temperature, and isn't the crystal's.", "An elastically stable crystal can still have unstable vibrations.", "The remaining notes are on the crystal's structure and ground state.", "In a chromate or an alkali metal's vanadate, the gap in r²SCAN can be too wide, as four were by 15 to 23% in our tests."], "structure": {"cell": {"a": 8.913, "b": 7.411, "c": 8.258}, "sites": [["Na", "4a", 0, 0, 0], ["Na", "4c", 0.1271, 0.25, 0.2567], ["Na", "8d", 0.1277, 0.5138, 0.6527], ["V", "4c", 0.3624, 0.25, 0.8512], ["O", "4c", 0.0159, 0.25, 0.5207], ["O", "4c", 0.2052, 0.25, 0.9689], ["O", "4c", 0.3817, 0.25, 0.3447], ["O", "8d", 0.1291, 0.5601, 0.234], ["H", "4c", 0.3304, 0.25, 0.4474]], "relaxed_in": "r²SCAN", "starting_structure": "a calculated one from the Materials Project"}, "values": {"bulk_modulus_GPa": 50.8, "shear_modulus_GPa": 28.2, "young_modulus_GPa": 71.3, "poisson_ratio": 0.27, "elastically_stable": true, "elastic_constants_GPa": {"C11": 77.2, "C12": 33.1, "C13": 30.7, "C22": 104, "C23": 31.7, "C33": 88.7, "C44": 29.5, "C55": 22.3, "C66": 32.7}, "density_g_per_cm3": 2.73, "hydrostatic_bulk_modulus_GPa": 50.4, "bulk_modulus_bounds_GPa": [50.4, 51.2], "shear_modulus_bounds_GPa": [27.8, 28.5], "universal_anisotropy_index": 0.14, "bulk_over_shear_modulus": 1.8, "young_moduli_along_x_y_z_GPa": [61.3, 85.0, 72.7], "linear_compressibilities_along_x_y_z_per_TPa": [8.16, 5.0, 6.66], "longitudinal_sound_speed_km_per_s": 5.69, "transverse_sound_speed_km_per_s": 3.21, "mean_sound_speed_km_per_s": 3.58, "debye_temperature_K": 460, "minimum_lattice_thermal_conductivity_W_per_m_K": 1.3}, "ground_state": {"method": "r²SCAN", "program": "dft", "energy_above_hull_meV_per_atom": 0, "magnetic_order": "none"}, "run_times": {"this_property": ["r²SCAN relaxation in a fixed cell for the elastic constants, 7 runs (44 atoms, 36 k-points): from 19 s (5 steps) to 68 s (6 steps) on 16 vCPUs, summing to 4.3 min."]}}